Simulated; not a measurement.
{"formula": "Cu4SiP8", "space_group": "I4_1/a", "property": "thermal expansion", "method": {"name": "the quasi-harmonic approximation to first order (Grüneisen's relation), by finite displacements in r²SCAN", "program": "The DFT code for the forces and stresses, with our own scripts for the phonons and their sums", "known_error": "In our test of r²SCAN on 31 insulators without moments, mostly simple and all bonded in three dimensions, the mean coefficient near 300 K was typically 9% from the measured one, and nine in ten were within 20%, while the seven whose axes were compared, all uniaxial, were typically 1 × 10⁻⁶/K off along an axis and 4 at worst, which a crystal that expands more may exceed."}, "notes": ["The phonons are frozen waves at 2 special wavevectors, in supercells of up to 52 atoms, with the crystal pulled and pushed by up to 0.8%.", "The modes and the stiffness are kept as at 0 K, so above 300 K a real crystal's coefficient usually rises further than these do.", "The full quasi-harmonic approximation, which lets the crystal soften as it swells, tends to overshoot in insulators. Here the full approximation takes each frequency as a straight line in the strain. In our test on seven cubic crystals, a fifth to a third of its rise over the first-order value came from that simplification.", "The listed modes are at the volume of 0 K, and their Grüneisen parameters are for pressure from all sides. A single mode's is less sure than a group's, above all at a low frequency.", "Left out are defects, melting and other changes of phase, and any anharmonicity beyond the modes' shift with strain.", "A mean coefficient is over the directions, and at one temperature unless a range is named. The bulk moduli are Reuss's bound. Those at 0 and 300 K are the static lattice's at those temperatures' volumes, so they have only the softening that comes from swelling. The modes are grouped by frequency, and their Grüneisen parameters are weighted by heat capacity. Those, the thermal pressures and any compliances are at the volume of 0 K with zero-point motion, and the mean coefficient is the thermal pressure over three times the modulus there.", "Wavevectors q are in the reciprocal axes of the conventional cell. After ≡ comes the shortest equivalent one.", "The remaining notes are on the crystal's structure and ground state.", "The gap in r²SCAN is typically 20 to 30% too narrow, by our tests."], "caution": "Some of these results are doubtful; see the notes after them.", "structure": {"origin_choice": 2, "cell": {"a": 12.182, "c": 5.7}, "sites": [["Cu", "16f", 0.0121, 0.0481, 0.6893], ["Si", "4a", 0, 0.25, 0.125], ["P", "16f", 0.0886, 0.1356, 0.3715], ["P", "16f", 0.1536, 0.4776, 0.1041]], "relaxed_in": "r²SCAN", "starting_structure": "a calculated one from the Materials Project"}, "values": {"mean_linear_expansion_at_300_K_1e-6_per_K": 12.0, "expansion_by_axis_at_300_K_1e-6_per_K": {"a": 15.3, "b": 15.3, "c": 5.4}, "thermal_pressure_by_axis_at_300_K_MPa_per_K": {"a": 3.4, "b": 3.4, "c": 3.1}, "compliances_at_0_K_per_TPa": {"S11 + S12": 7.01, "S13": -2.69, "S33": 7.49}, "mean_linear_expansion_by_temperature_1e-6_per_K": {"100 K": 7.5, "200 K": 10.7, "300 K": 12.0, "400 K": 12.6, "500 K": 12.9, "700 K": 13.1, "1000 K": 13.3, "1300 K": null}, "mean_linear_expansion_from_300_to_1000_K_1e-6_per_K": 13.0, "fully_quasi_harmonic_expansion_at_300_K_1e-6_per_K": 13.4, "mean_gruneisen_parameter_at_300_K": 1.54, "mean_frequency_by_third_of_the_modes_cm-1": {"lowest": 110, "middle": 239, "highest": 442}, "gruneisen_parameter_by_third_of_the_modes": {"lowest": 2.2, "middle": 1.1, "highest": 1.1}, "part_of_mean_expansion_by_third_of_the_modes_1e-6_per_K": {"lowest": 6.6, "middle": 3.1, "highest": 2.3}, "thermal_pressure_at_300_K_MPa_per_K": 3.3, "zero_point_swelling_percent_of_volume": 0.61, "volume_at_300_K_Å3_per_atom": 16.49, "density_at_300_K_g_per_cm3": 4.11, "static_bulk_modulus_GPa": 96, "bulk_modulus_at_0_K_GPa": 93, "bulk_modulus_at_300_K_GPa": 89, "heat_capacity_at_constant_pressure_at_300_K_J_per_K_mol_atoms": 21.7, "specific_heat_at_300_K_J_per_g_K": 0.532, "calculated_wavevectors": [{"at": "q = (0, 0, 1) ≡ (1, 0, 0)", "percent_of_zone": 50.0, "modes_as_cm-1_and_gruneisen_parameter": [[50, 6.8], [50, 6.8], [62, 5.8], [62, 5.8], [90, 5.2], [90, 5.2], [91, 0.4], [91, 0.4], [93, 4.6], [93, 4.6], [100, 0.6], [100, 0.6], [114, 1.0], [114, 1.0], [115, 0.9], [115, 0.9], [119, 0.9], [119, 0.9], [123, 0.8], [123, 0.8], [154, 1.4], [154, 1.4], [156, 0.0], [156, 0.0], [170, 0.42], [170, 0.42], [172, 1.58], [172, 1.58], [182, 0.2], [182, 0.2], [187, 0.5], [187, 0.5], [190, 0.78], [190, 0.78], [223, 1.47], [223, 1.47], [238, 1.42], [238, 1.42], [250, 1.37], [250, 1.37], [256, 1.94], [256, 1.94], [266, 1.76], [266, 1.76], [270, 0.98], [270, 0.98], [278, 1.23], [278, 1.23], [280, 1.1], [280, 1.1], [292, 1.06], [292, 1.06], [312, 1.11], [312, 1.11], [379, 0.99], [379, 0.99], [382, 1.41], [382, 1.41], [430, 1.29], [430, 1.29], [431, 1.3], [431, 1.3], [451, 1.32], [451, 1.32], [462, 0.9], [462, 0.9], [467, 1.09], [467, 1.09], [475, 0.86], [475, 0.86], [476, 1.06], [476, 1.06], [478, 0.76], [478, 0.76], [484, 1.05], [484, 1.05], [517, 0.93], [517, 0.93]]}, {"at": "q = (1/2, 0, 1/2)", "percent_of_zone": 50.0, "modes_as_cm-1_and_gruneisen_parameter": [[50, 7.7], [59, 5.7], [63, 5.9], [65, 5.7], [88, 4.5], [88, 4.7], [90, 3.6], [95, 4.1], [97, 1.2], [98, 0.8], [101, 1.1], [102, 0.7], [105, 0.6], [107, 0.5], [110, 0.4], [114, 0.8], [118, 0.6], [119, 0.6], [121, 0.8], [129, 0.9], [148, 0.4], [155, 0.8], [155, 0.5], [157, 0.6], [165, 1.2], [165, 1.4], [167, 1.3], [169, 1.4], [178, 0.4], [183, 0.73], [190, 0.45], [198, 0.96], [208, 0.89], [213, 1.03], [229, 0.94], [229, 1.01], [240, 2.12], [242, 1.66], [245, 1.66], [250, 1.53], [251, 1.41], [257, 1.45], [257, 1.54], [262, 1.24], [267, 1.02], [272, 1.16], [273, 1.15], [278, 1.4], [278, 1.27], [283, 1.56], [305, 1.05], [309, 0.94], [311, 0.93], [312, 1.0], [378, 0.98], [382, 1.03], [400, 1.31], [401, 1.31], [402, 1.3], [404, 1.31], [446, 1.37], [446, 1.36], [449, 1.35], [452, 1.41], [462, 0.88], [463, 0.9], [464, 0.91], [468, 0.89], [469, 0.91], [472, 0.87], [474, 0.9], [477, 0.99], [479, 1.02], [484, 0.96], [485, 1.0], [489, 0.97], [511, 0.93], [511, 0.98]]}]}, "ground_state": {"method": "r²SCAN", "program": "dft", "energy_above_hull_meV_per_atom": 8, "magnetic_order": "none"}, "notes_on_the_results": {"notes": ["As a check, a set that samples the zone more coarsely (one special wavevector, in a supercell of 52 atoms) gives a mean coefficient of 12.1 × 10⁻⁶/K and a mean Grüneisen parameter of 1.56, both at 300 K. Along an axis the two sets' coefficients differ by up to 0.3 × 10⁻⁶/K. Both sets were chosen by the learned potentials PET-OMAD and PET-MAD, which give 8.0 and 11.7 × 10⁻⁶/K for the mean coefficient at 300 K, on structures that the potentials relaxed and DFT didn't.", "By 1300 K its length along an axis has changed by over 1.7%, beyond which this first-order theory isn't trusted. At face value, and if the crystal stays solid, its mean coefficient is 13.4 × 10⁻⁶/K at 1300 K, which isn't counted as a result.", "In the coarser set of wavevectors, the Grüneisen parameters of the groups of modes differ by up to 0.03, and their mean frequencies by up to 1%.", "No mode at these wavevectors has a negative Grüneisen parameter.", "In DFT the crystal has no imaginary mode at the wavevectors that were calculated for these numbers, near the volume that zero-point motion gives it. It is stable throughout the zone in the learned potentials PET-OMAD, PET-MAD and PET-OMat, on structures that the potentials relaxed and DFT didn't.", "A separate calculation of its harmonic spectrum, by frozen waves, found no imaginary mode at its own wavevectors."]}, "run_times": {"this_property": ["The learned potential PET-OMAD, relaxation, and quasi-harmonic phonons in supercells (26-atom unit cell): 7.0 min on 4 vCPUs (AMD EPYC).", "The learned potential PET-MAD, relaxation, and quasi-harmonic phonons in supercells (26-atom unit cell): 8.2 min on 4 vCPUs (AMD EPYC).", "The learned potential PET-OMat, relaxation, and quasi-harmonic phonons in supercells (26-atom unit cell): 6.9 min on 4 vCPUs (AMD EPYC).", "r²SCAN single point, 27 runs (26 atoms, 81 k-points): 16 to 36 s each on 4 vCPUs, summing to 13 min.", "r²SCAN single point, 197 runs: from 4 s (26 atoms, 81 k-points) to 2.1 min (52 atoms, 36 k-points) on 16 vCPUs, summing to 3.6 h.", "Together these used 60 vCPU-hours."]}}